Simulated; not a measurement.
{"property": "adsorption energy", "adsorbate": "O2", "adsorbate_name": "oxygen", "adsorbate_formula": "O2", "surface": "bare Au(111)", "series": ["Adsorption of oxidants on bare Au(111), changing the oxidant", "Adsorption of O2 on the close-packed faces of bare metals, changing the metal"], "definition": "The energy of the slab with one adsorbate, less those of the relaxed clean slab and the free adsorbate, so that a negative one means binding. It has no zero-point, thermal or spin–orbit term.", "method": "Plane-wave PAW DFT, with a dipole correction and Gaussian smearing of 0.2 eV, extrapolated to none. r²SCAN+rVV10 relaxed the slabs at a cutoff of 570 eV with a shifted 2×2 mesh, and their energies are single points with a shifted 4×4 mesh. rev-vdW-DF2 and vdW-DF2 each relaxed the lowest structure and its references again, with no search of its own (so a looser form may be lower in it) and with the slab scaled to its own lattice, at 510 eV (570 for vdW-DF2). The free adsorbate is in a box, at Γ with 0.01 eV of smearing. The DFT code's cutoffs are the middle of a smooth edge, and its single points have its search for lower electronic states. Its runs with the adsorbate are spin-polarised, with a free moment.", "slab": "The slab was cut from the bulk crystal, with 4 atomic layers. The lowest 2 are held at the bulk's places. Its cell has 64 Au, and one adsorbate on one side, which is 0.86 per nm².", "search": "The learned potential PET-MAD with D3 and another learned potential proposed poses from 208 starts and 24 further moves. DFT took a few steps in 11 trials, and went on to relax 5. The search was for the whole molecule, and didn't look for its reactions, whose products may lie much lower. Starts were put in contact, so a barrier may lie between the gas and a structure here.", "known_errors": "Against 16 measured energies of NH₃ and small organic molecules on Cu, Ag, Au and Pt, r²SCAN+rVV10 failed our check. It missed them by 0.22 eV on average (31% of their mean), always binding too strongly, and changes between like cases by 0.22 eV (42%). The other methods' errors in the energies were 11% in rev-vdW-DF2, 34% in vdW-DF2 and 55% in RPBE (4 cases). None of those adsorbates was a radical or a reactive fragment. Against the RPA on its own structures, on Cu, Ru, Mo and TiN, r²SCAN+rVV10 bound molecules more strongly by 0.42 eV on average (44%, in 38 cases), and atoms and radicals by 0.45 eV (12%, in 17). rev-vdW-DF2 did so by 21% and 13%. In 70 random cases, two searches that were at least as thorough as this one differed by over 0.05 eV in five (by up to 1.2 eV, or about 50%), and in a sixth only one of them found a minimum with the molecule whole. So a lower structure is missed in a few per cent or more. In 25 cases, 1.3 to 2 times the area moved the energy by 0.02 eV on average (1%), and 0.19 at most. On ten metallic faces two more held layers moved CO's and O's energies by 0.06 eV on average (2%), and by 0.13 at most.", "notes": ["The slab lacks the real face's herringbone reconstruction."], "adsorption_energy_eV": {"r²SCAN+rVV10": -0.16, "rev-vdW-DF2": -0.11, "vdW-DF2": -0.13}, "agreement": "The 3 functionals agree on the sign. They span 0.05 eV, or 31% of r²SCAN+rVV10's value.", "in_r²SCAN+rVV10": {"geometry": {"about": "A bond here is a distance within 0.4 Å of the sum of two covalent radii, or 0.3 Å with H.", "binding": "No atom of it is within bonding distance of the surface, and it has no ordinary hydrogen bond.", "pair_that_comes_nearest_to_a_bond_ang": {"adsorbate O to surface Au": 3.17}, "height_of_its_lowest_O_over_the_outermost_Au_ang": 3.06, "its_most_changed_bonds_free_and_adsorbed_ang": {"O–O": [[1.205, 1.208]]}, "largest_move_in_the_slab_but_for_H_ang": {"Au": 0.01}, "shortest_distance_to_its_periodic_images_ang": 10.39}, "parts_of_the_energy_eV": {"straining_the_slab": 0.0, "straining_the_adsorbate": 0.0, "joining_the_two_in_those_shapes": -0.16}, "rVV10's_term_within_the_whole_eV": -0.11, "bader_charges_e": {"net_on_the_adsorbate's_atoms": -0.03}, "dipole_of_the_free_adsorbate_debye": 0.0, "work_function_clean_and_covered_eV": [5.26, 5.21], "d_band_centre_of_the_clean_site_from_the_fermi_level_eV": {"Au": -3.66}, "moments_muB": {"free_adsorbate": 2.0, "clean_slab": 0.0, "slab_with_the_adsorbate": 1.97, "of_which_on_the_adsorbate_by_hirshfeld": 1.96}, "vibrations": {"about": "Harmonic and unscaled. The slab is fixed. Modes against the surface are rough, and those under 100 cm⁻¹ aren't listed.", "free_per_cm": [1627], "adsorbed_per_cm": [1587], "change_of_zero_point_energy_on_adsorption_eV": 0.01}, "structure": {"about": "In Å, from the slab's nearest atom, with z along the outward normal.", "cell_ang": [[11.597, 0.0, 0.0], [-5.799, 10.044, 0.0], [0.0, 0.0, 24.0]], "adsorbate": ["O 1.00 1.77 3.08", "O 0.40 0.72 3.06"], "nearest_atoms_of_the_slab": ["Au 0.00 0.00 0.00", "Au 1.46 2.52 0.00", "Au -1.45 2.52 0.01", "Au 2.90 0.00 0.01", "Au -2.90 0.01 0.01", "Au 1.45 -2.51 0.01", "Au 0.00 5.03 0.01", "Au 4.35 2.52 0.01", "Au -1.45 -2.51 0.01", "Au 2.90 5.03 0.01"]}}, "as_the_other_functionals_relaxed_it": {"rev-vdW-DF2": {"lattice_longer_by_percent": 0.8, "distance_from_its_O_to_Au_ang": 3.11}, "vdW-DF2": {"lattice_longer_by_percent": 6.2, "distance_from_its_O_to_Au_ang": 3.32}}, "orbital_levels_from_the_vacuum_eV": {"about": "An empty level within 1.2 eV of the vacuum is left out.", "r²SCAN+rVV10": {"free_adsorbate": {"highest_filled": -7.38, "lowest_empty": -3.94}}}, "runs_below": "They are those on the slab with its adsorbate, and any that ran out of memory. The references' had like inputs, and are left out with their warnings. The first steps were stopped after six on purpose, which the DFT code can call a failure.", "run_times": ["relaxations with a learned potential, and not DFT (66 atoms): 13 s on one shared H100.", "search for poses with the learned potential PET-MAD-S 1.6.0 and D3 (66 atoms): 398 s on 16 vCPUs (Intel Xeon).", "r²SCAN+rVV10 first steps from several poses in the DFT code, 3 runs (66 atoms): 2,590 to 3,640 s each on 8 vCPUs (Intel Xeon).", "r²SCAN+rVV10 relaxation, 4 runs (66 atoms): 638 to 1,021 s each on 8 vCPUs (AMD EPYC, Intel Xeon).", "run in the DFT code that needed more memory: 1,035 s on 8 vCPUs (Intel Xeon).", "r²SCAN+rVV10 forces at displaced structures, for vibrations, in the DFT code (66 atoms): 1,541 s on 16 vCPUs (Intel Xeon).", "r²SCAN+rVV10 single point (66 atoms): 1,349 s on 32 vCPUs (Intel Xeon).", "rev-vdW-DF2 relaxation (66 atoms): 340 s on 8 vCPUs (Intel Xeon).", "rev-vdW-DF2 single point (66 atoms): 333 s on 32 vCPUs (AMD EPYC).", "vdW-DF2 relaxation (66 atoms): 781 s on 8 vCPUs (Intel Xeon).", "vdW-DF2 single point (66 atoms): 434 s on 32 vCPUs (AMD EPYC)."]}